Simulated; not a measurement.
{"formula": "Mg2TiPd3", "space_group": "Cmmm", "property": "optical response and colour of a metal", "method": {"name": "r²SCAN", "program": "dft", "known_error": "In our tests on 21 metals, its reflectance near 633 nm missed the measured one by 4 percentage points in the median, but by 19 to 28 in copper, TiN and AuAl₂, and in an earlier test by 38 in VN."}, "notes": ["The spectrum is that of independent particles, without local fields or spin–orbit coupling. The free electrons' damping isn't calculated, but taken as 0.1 eV. The transitions between bands are smeared by 0.1 eV, and their lifetimes, which would smooth peaks and dips, are left out.", "A reflectance is a flat surface's at normal incidence, and the colour is that of its mirror reflection in daylight. They and ε are means over polarisations. The film is free-standing and has that mean ε, and the sunlight is AM1.5G. The sphere is far smaller than the wavelength, and a value for a range is a mean over photon energy. The dip is the lowest clear local minimum from 390 to 750 nm, and its place is only rough.", "The lowest plasmon is taken as the first energy at which ε₁ rises through zero with an ε₂ under 2, or under 5 if that zero is sharp. The strongest peak of energy loss can lie far higher. Over 8 eV ε₁ often grazes zero, so the plasmon can be many eV wide, and another zero could have counted. Its energy hasn't been tested against measurement."], "values": {"unscreened_plasma_energy_of_free_electrons_eV": 4.58, "least_unscreened_plasma_energy_over_polarisations_eV": 4.28, "polarisation_of_plasmon_and_onset": "none, as they are those of the mean ε", "lowest_plasmon_eV": 8.89, "interband_onset_eV": null, "reflectance_percent": {"450 nm": 46, "550 nm": 56, "633 nm": 55, "650 nm": 55}, "permittivity_at_633_nm": {"ε1": -3.8, "ε2": 17}, "dip_in_reflectance": {"wavelength_nm": 410, "reflectance_percent": 43}, "interband_ε2": {"0.5 eV": 62, "0.75 eV": 39, "1 eV": 28, "1.25 eV": 20, "1.5 eV": 20, "2 eV": 17, "3 eV": 11, "5 eV": 7.0}, "plasmonic_quality_−ε1/ε2_at_633_nm": 0.22, "colour_CIELAB": {"L*": 79, "a*": -4, "b*": 9, "C*": 10}, "sunlight_absorbed_by_an_opaque_piece_percent": 39, "daylight_through_a_10_nm_film_percent": 28, "width_of_hyperbolic_range_eV": 0.0, "absorption_of_a_small_sphere_in_water_um2_per_um3": {"400 to 700 nm": 20, "700 to 1350 nm": 6.2}, "mean_interband_ε2_from_800_to_2500_nm": 31}, "structure": {"cell": {"a": 4.49, "b": 13.504, "c": 6.268}, "sites": [["Mg", "2a", 0, 0, 0], ["Mg", "2d", 0, 0, 0.5], ["Mg", "4i", 0, 0.3327, 0], ["Ti", "4j", 0, 0.3371, 0.5], ["Pd", "4l", 0, 0.5, 0.2538], ["Pd", "8n", 0, 0.1724, 0.2639]], "relaxed_in": "r²SCAN", "starting_structure": "a calculated one from the Alexandria database"}, "ground_state": {"method": "r²SCAN", "program": "dft", "energy_above_hull_meV_per_atom": 7, "magnetic_order": "none"}, "notes_on_the_results": {"notes": ["The free electrons' plasma energy is 4.58 eV (4.7 along a, 4.3 along b and 4.7 along c). The mean ε₁ first rises through zero at 2.92 eV, but with an ε₂ of 11 that is too damped to count as a plasmon. The lowest zero that is sharp, or has little loss, is the plasmon at 8.89 eV.", "Up to 8 eV, the mean ε₂ of the transitions between bands has a local peak of 13 at 3.6 eV. It is already over 1 at 0.3 eV, the lowest energy that is looked at, so no onset is given. A clear window, in which it stays under 1 just above the plasmon, is looked for only where the plasmon lies under 5 eV.", "At 633 nm, by axis, ε is −1.4 + 15i along a, −1.1 + 16i along b and −9.0 + 21i along c. Depending on the polarisation, it reflects 51% along a, 51% along b and 64% along c, a contrast of 13 points.", "The absorption of a small sphere of it in water has no strong, clear peak between 0.5 and 5 eV, but rises to 76 μm² per μm³ by 5 eV. The sphere's plasmon needs ε₁ near −3.5 and a small ε₂.", "From 2.87 eV to 3.58 eV, ε₁ is negative for one polarisation and positive for another, and that is the widest of several such stretches. But to count as hyperbolic it has to be larger in size than ε₂ in both, and no such range is 0.05 eV wide. Within that stretch it comes nearest at 3.28 eV, where ε is 2.0 + 12i along a, 1.8 + 13i along b and −1.4 + 10i along c."]}, "run_times": {"this_property": ["r²SCAN single point with independent-particle optics (12 atoms, 320 k-points, 80-point k-mesh for the optics, 186 bands, k·p interpolation between the k-points): 3.6 min on 4 vCPUs (Intel Xeon)."]}}